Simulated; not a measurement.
{"formula": "C6H10MnN8O", "space_group": "P-1", "property": "magnetocrystalline anisotropy and orbital moments", "method": {"name": "r²SCAN with spin–orbit coupling, in the projected form, by second variation, without the spins' canting", "program": "dft", "known_error": "On insulators with first-row d³ or high-spin d⁵ ions in our tests, it missed the measured anisotropy by up to 0.35 meV per magnetic atom. On eight of those in the DFT code, second variation missed by up to 0.13 meV, which was half of that crystal's measured value, and gave the wrong sign for one with a tiny anisotropy. r²SCAN has no unique form for spins that can tilt. On 60 random magnets with small cells, in the DFT code but with older PAW data and coarser k-meshes, the spin–orbit part in its multicollinear form, which we trust less, differed from the projected form's by a median of 21%, and had the other sign for 6."}, "notes": ["These values belong to the calculated collinear order, which may well not be the real one, and another order would have others.", "The anisotropy is for 0 K, and includes the dipolar energy.", "The remaining notes are on the crystal's structure and ground state.", "r²SCAN makes azides too stable beside N₂. So an azide can seem stable though the real one would release energy by giving off N₂.", "Without a U, the gap in r²SCAN+rVV10 of a compound with moments on an open d shell can be several times too narrow.", "r²SCAN+rVV10 can choose the wrong magnetic order, or give one to a crystal that really has none."], "values": {"anisotropy_constant_MJ_per_m3": 0.014, "anisotropy_energy_meV_per_magnetic_atom": 0.022, "easy_axis": "[1 −0.46 0.79]", "hard_axis": "[−0.33 1 0.46]", "direction_is_clear_of_the_known_error": false}, "structure": {"cell": {"a": 7.188, "b": 8.349, "c": 9.165, "alpha": 72.99, "beta": 72.64, "gamma": 88.92}, "sites": [["Mn", "1a", 0, 0, 0], ["Mn", "1e", 0.5, 0.5, 0], ["C", "2i", 0.0532, 0.6594, 0.5782], ["C", "2i", 0.077, 0.4158, 0.2694], ["C", "2i", 0.1701, 0.1496, 0.4726], ["C", "2i", 0.2546, 0.6037, 0.5244], ["C", "2i", 0.2929, 0.2179, 0.3176], ["C", "2i", 0.4087, 0.751, 0.4649], ["O", "2i", 0.1874, 0.9141, 0.1493], ["N", "2i", -0.0008, 0.2112, 0.5243], ["N", "2i", 0.1688, 0.8765, 0.8293], ["N", "2i", 0.1988, 0.2251, 0.8707], ["N", "2i", 0.223, 0.7409, 0.8638], ["N", "2i", 0.2498, 0.3553, 0.2185], ["N", "2i", 0.2785, 0.6056, 0.893], ["N", "2i", 0.3459, 0.2547, 0.8899], ["N", "2i", 0.4954, 0.2895, 0.9069], ["H", "2i", 0.0404, 0.5256, 0.1876], ["H", "2i", 0.1245, 0.8688, 0.2668], ["H", "2i", 0.2091, 0.0449, 0.5581], ["H", "2i", 0.2662, 0.5497, 0.4267], ["H", "2i", 0.2785, 0.5054, 0.6242], ["H", "2i", 0.2987, 0.8467, 0.1228], ["H", "2i", 0.3912, 0.8458, 0.36], ["H", "2i", 0.397, 0.8105, 0.5582], ["H", "2i", 0.4281, 0.1638, 0.2729], ["H", "2i", 0.4447, 0.291, 0.5688]], "relaxed_in": "r²SCAN+rVV10", "starting_structure": "a measured one from the Crystallography Open Database"}, "ground_state": {"method": "r²SCAN+rVV10", "program": "dft", "energy_above_hull_meV_per_atom": 269, "magnetic_order": "ferrimagnetic", "kind_of_order_is_decided_in_this_method": false}, "notes_on_the_results": {"notes": ["In the calculated order, spins are opposed in all of the Mn1–Mn2 pairs at 5.46 Å and in all at 5.56 Å. An element's sites are numbered as they come in the structure. The real crystal's pattern can be another.", "Spin–orbit coupling is added to the collinear state by second variation. In r²SCAN the spin moments within atomic spheres are Mn1 4.14, Mn2 −4.08 μB. Without spin–orbit coupling, and on a rough k-mesh, the gap is about 1.2 eV.", "The easiest direction comes out as [1 −0.46 0.79]. Spins along [1 0.62 −0.77] cost 0.0219 meV per magnetic atom more, and along [−0.33 1 0.46], the hardest, 0.0477. The barrier between the first two is K = 0.0140 MJ/m³. K is less than semilocal functionals usually miss by in an insulator, so which direction is easier isn't settled.", "In meV per magnetic atom, the energy along [1 0.62 −0.77] less that along [1 −0.46 0.79] is made of +0.0190 from spin–orbit coupling in second variation and +0.0029 from the dipolar fields between the atoms (without a sample's shape). Half the change in each element's spin–orbit energy is Mn +0.0183, C −0.0001, O −0.0032, N +0.0042, H +0.0000. That splits what two elements cause together equally between them, and would add up to the first part if second order were exact.", "Orbital moments projected on orthogonalised (Löwdin) atomic orbitals are all under 0.002 μB.", "The dipolar part is summed over the spin density of the run without spin–orbit coupling. It leaves out each atom's field on itself, taking an atom to be all the points that lie nearest to it. With touching spheres as the atoms, it would be −0.0004 meV per magnetic atom, in place of +0.0029.", "In its projected form, r²SCAN sees the spin density only along the direction that is being tested, so a tilt of the spins away from that direction has no exchange field. Symmetry lets the spins cant when they lie along some of these directions. The projected form leaves out the energy of that canting, which can exceed the whole anisotropy, and reverse its sign. Second variation in the multicollinear form, which includes canting but can also give an ion a false anisotropy, above all one of spin ½, would make the whole energy along [1 0.62 −0.77] less that along [1 −0.46 0.79] +0.0231 meV per magnetic atom, in place of +0.0219.", "The finest k-mesh has 192 points, with a smearing of 0.05 eV. The directions are compared by their free energies at that smearing. The PAW data and the cutoff, of 594 eV, are the defaults of the DFT code.", "The remaining notes are on the crystal's structure and ground state.", "Its volume ends 6% smaller than in the measured structure from which it began. The calculation leaves out thermal and zero-point expansion.", "Its opposed Mn moments are equal, as in an antiferromagnet, and it counts as ferrimagnetic only because no symmetry relates their sites."]}, "run_times": {"this_property": ["r²SCAN single point (52 atoms, 24 k-points, spin-polarised): 18 s on 8 vCPUs (Intel Xeon).", "NumPy and SciPy, dipolar sum over the spin density: 36 s on 8 vCPUs (Intel Xeon).", "r²SCAN single point with force-theorem magnetic anisotropy, continued from the converged state, 3 runs (52 atoms, 24 k-points, spin-polarised): from 58 s to 4.2 min (192-point k-mesh for the non-self-consistent bands) on 8 vCPUs (Intel Xeon), summing to 8.4 min.", "Together these used 74 vCPU-minutes."]}}